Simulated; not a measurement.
{"formula": "BaCuTeF", "space_group": "P4/nmm", "property": "an insulator's optical gap, which is its quasiparticle gap less the exciton's binding", "method": {"name": "G₀W₀ with the Wannier–Mott model, starting from the crystal as relaxed in r²SCAN", "program": "dft", "as_run": ["Optical gap by G₀W₀, with the Wannier–Mott model in place of the Bethe–Salpeter equation, in the DFT code, from r²SCAN's states on its structure from r²SCAN. Spin–orbit coupling, phonons and the ions' screening are left out."], "by_quantity": ["optical gap: G₀W₀ and the Wannier–Mott model, for the lowest exciton, which may be dark or indirect; with the binding by the Wannier–Mott model"], "in_general": "The lowest singlet exciton's binding energy is taken off G₀W₀'s gap from r²SCAN. Spin–orbit coupling, phonons and the ions' screening are left out. The result missed 45 measured optical gaps above 3 eV by 0.4 eV on average, against HSE06's 0.8. It averaged 0.3 eV too low above 5 eV. Those tests extrapolated the basis, where this calculation takes the DFT code's correction for it, and their errors needn't hold where compact d or f levels form a band edge. The DFT code calculates the quasiparticle levels and solves the equation. Our own scripts extrapolate both in k-points, apply the DFT code's correction for the incomplete basis, subtract the binding from the gap, and solve the Wannier–Mott model for an exciton that is too wide.", "caveats": ["No parameter was fitted to measurement, but r²SCAN is G₀W₀'s usual start here because it came nearest to measured gaps in tests, which may have included this crystal."]}, "notes": ["Optical gap by G₀W₀, with the Wannier–Mott model in place of the Bethe–Salpeter equation, in the DFT code, from r²SCAN's states on its structure from r²SCAN. Spin–orbit coupling, phonons and the ions' screening are left out."], "caution": "Some of these results are doubtful; see the notes after them.", "structure": {"origin_choice": 2, "cell": {"a": 4.422, "c": 9.415}, "sites": [["Ba", "2c", 0.25, 0.25, 0.3433], ["Cu", "2a", 0.75, 0.25, 0], ["Te", "2c", 0.25, 0.25, 0.8401], ["F", "2b", 0.75, 0.25, 0.5]], "relaxed_in": "r²SCAN", "starting_structure": "a calculated one from the Materials Project"}, "values": {"optical_gap_by_G₀W₀_and_the_Wannier–Mott_model_in_eV": "2.12 (with the binding by the Wannier–Mott model)", "energy_of_the_lowest_direct_exciton_by_G₀W₀_and_the_Wannier–Mott_model_in_eV": 2.12, "excess_of_the_least_direct_gap_over_the_band_gap_by_G₀W₀_before_the_exciton_in_eV": 0, "binding_energy_of_the_exciton_that_the_optical_gap_counts_in_eV": "0.1 (by the Wannier–Mott model)", "band_gap_by_G₀W₀_before_the_exciton_in_eV": 2.22, "is_found_to_have_a_dark_or_weak_lowest_exciton_with_no_bright_line_within_0.4_eV_(counted_as_no_if_its_brightness_isn't_calculated)": false}, "notes_on_the_results": {"notes": ["Band gap by G₀W₀: 2.22 eV, direct, at Γ. Other k-points, in another valley or along a flat band, lie so near an edge in energy that whether the gap is direct is too close to tell. Taken at face value, the valence band is 0.01 eV lower at Z than at Γ.", "The exciton is too wide for the equation's k-meshes, so its binding there isn't settled. The Wannier–Mott model stands in, with r²SCAN's masses and an electronic permittivity of 6.15 by perturbation theory. It gives a binding energy of 0.10 eV. The model is solved variationally, with a hydrogen-like orbit that has its own radius along each axis, since a mean over directions would bind this exciton too weakly. The exciton's brightness isn't calculated.", "Optical gap: 2.12 eV, with a numerical error of about 0.26 eV. That error's share from the basis isn't measured for this crystal, but is taken as 40% of G₀W₀'s correction for it, and at least 0.25 eV.", "The compact d levels of Cu converge very slowly with the basis in GW, so where they form a band edge, the gap rests on the DFT code's correction for that basis, and may be off by a few tenths of an eV. Spin–orbit coupling narrows r²SCAN's gap by 0.16 eV, which isn't included."], "on_the_method": {"caveats": ["The exciton is too wide for the equation's k-meshes, so its binding there isn't settled. The Wannier–Mott model stands in, with r²SCAN's masses and an electronic permittivity of 6.15 by perturbation theory. It gives a binding energy of 0.10 eV.", "The compact d levels of Cu converge very slowly with the basis in GW, so where they form a band edge, the gap rests on the DFT code's correction for that basis, and may be off by a few tenths of an eV."], "uncertainty_of_the_calculation": {"optical gap": "0.26 eV"}}}, "run_times": {"this_calculation": ["G₀W₀@r²SCAN quasiparticle energies with their ground state (8 atoms, 32 k-points, 470 bands, 100 eV screening cutoff): 30 s on 4 vCPUs (AMD EPYC).", "G₀W₀@r²SCAN quasiparticle energies with their ground state (8 atoms, 64 k-points, 470 bands, 100 eV screening cutoff): 20 s on 16 vCPUs (AMD EPYC).", "G₀W₀@r²SCAN quasiparticle energies without the basis correction, with their ground state (8 atoms, 64 k-points, 470 bands, 100 eV screening cutoff): 1.7 min on 4 vCPUs (Intel Xeon).", "G₀W₀@r²SCAN quasiparticle energies with the basis correction, with their ground state (8 atoms, 64 k-points, 299 bands, 100 eV screening cutoff): 97 s on 4 vCPUs (Intel Xeon).", "r²SCAN single point with band energies, 3 runs (8 atoms): from 5 s (75 k-points, bands at 11 k-points) to 13 s (196 k-points, bands at 53 k-points) on 4 vCPUs (AMD EPYC), summing to 26 s.", "r²SCAN DFPT permittivity and Born charges with their ground state (8 atoms, 294 k-points, 1,176-point k-mesh for the field's response in a reduced basis, 2,592-point k-mesh for the sum of the electric susceptibility): 4.2 min on 16 vCPUs (Intel Xeon).", "BSE@r²SCAN singlet and triplet excitons with their ground state and RPA screening, 4 runs (8 atoms, 3 valence and 4 conduction bands, 148 empty bands in the screening, 50 eV screening cutoff): from 25 s (50 k-points) to 4.7 min (324 k-points) on 16 vCPUs, summing to 7.2 min.", "r²SCAN+SOC single point with band energies (8 atoms, 75 k-points, with a search for the band edges over many further k-points): 6 s on 16 vCPUs (AMD EPYC).", "Together these used 3.4 vCPU-hours."]}}